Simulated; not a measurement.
{"formula": "Tl2YAcS4", "space_group": "P2/m", "property": "Bader charges", "method": {"name": "r²SCAN+rVV10, with Bader's analysis of the density", "program": "our DFT code", "known_error": "In our tests on over 100 crystals, our DFT code's and VASP's mean charges of an element differed by 0.01 e in the median, and by about 0.3 e at most, in perchlorates, where our DFT code's match a calculation with all the electrons."}, "notes": ["A Bader charge is not an oxidation state: in a salt it's usually smaller, and in an alloy it also counts how the atoms share the space.", "Our own script averages the atoms' charges, and gives any maximum of the density on a bond between two like atoms of a non-metal or metalloid to those atoms.", "The values leave out spin–orbit coupling.", "The remaining notes are on the crystal's structure and ground state.", "The gap in r²SCAN+rVV10 is typically 20 to 30% too narrow, by our tests.", "With spin–orbit coupling a gap in r²SCAN+rVV10 is usually too narrow, so it needn't be nearer the real one than the gap without."], "values": {"mean_charges_e": {"Tl": 0.6, "Y": 2.03, "Ac": 2.04, "S": -1.32}, "mean_basin_volumes_Å3": {"Tl": 31.2, "Y": 15.1, "Ac": 24.2, "S": 31.2}}, "structure": {"cell": {"a": 7.297, "b": 4.196, "c": 7.784, "beta": 108.04}, "sites": [["Tl", "1a", 0, 0, 0], ["Tl", "1e", 0.5, 0.5, 0], ["Y", "1f", 0, 0.5, 0.5], ["Ac", "1g", 0.5, 0, 0.5], ["S", "2m", 0.2174, 0, 0.7031], ["S", "2n", 0.2432, 0.5, 0.2896]], "relaxed_in": "r²SCAN+rVV10", "starting_structure": "a calculated one from the Alexandria database"}, "ground_state": {"method": "r²SCAN+rVV10", "program": "our DFT code", "energy_above_hull_meV_per_atom": 50, "magnetic_order": "none"}, "run_times": {"this_property": ["Our DFT code, r²SCAN+rVV10 single point with Bader charges (8 atoms, 168 k-points): 47 s on 4 vCPUs (Intel Xeon)."]}}